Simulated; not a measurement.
{"material": "amorphous SiO₂/largely crystalline HfO₂ with an oxide layer of 50% Lu and 50% Tl", "family": "dipole layers between amorphous silica and largely crystalline hafnia", "design": {"dopant": "Tl", "codopant": "Lu", "share": 50}, "added_cations_1e14_per_cm2": {"Lu": 3.63, "Tl": 3.63}, "method": "Learned potentials made this structure. NEP89 quenched the two films, and PET-MAD relaxed them, and then, with every mass set to 25 u, melted the middle of the stack at 5000 K, held it at 3200 K for 4.5 ps, cooled it to 1400 K in 9 ps and then to 100 K, and relaxed it. r²SCAN at 500 eV (PAW, Γ point, dipole correction) then relaxed it for up to 12 steps, towards 0.12 eV/Å. Atoms tagged 0 stayed where the potentials put them, and those tagged 2 moved as one body. The undoped stacks' and crystalline oxides' values were calculated beforehand in the DFT code, with the same PAW files. A threshold shift is the vacuum step of a blank, which is the same stack with a layer of HfO₂, less this stack's.", "check_against_measurements": "This method missed its check: for six elements, differences between mean shifts were 0.32 V off, where 0.25 was allowed and predicting no change gives 0.44. That supports a large change's direction, and not its size. The other quantities are unchecked. No measured shift was compared for Lu. No measured shift was compared for Tl.", "limits": "There is no silicon channel, gate metal or fixed charge, and the layer was put at the interface by hand. The potentials have no explicit long-range electrostatics. PET-MAD's energies favour large dipoles more than r²SCAN's do, so it probably exaggerates differences between layers. The slab's free faces can set its gap. The melt's height is fixed by an assumed volume for each oxide, which the added thickness mostly repeats.", "note": "This is one small glass. Its step scatters from glass to glass by 0.6 to 1.2 V, depending on the layer, so only the mean of many is a prediction. A state's shares are as the DFT code divides it among the atoms, and another division would give other shares.", "zero_of_the_shifts": "The blank only adds HfO₂ to HfO₂, which should shift nothing, yet its vacuum step lies 0.26 ± 0.05 V from that of the stack with no layer, for an unknown cause. So the zero of these shifts is unsure by about that much, and those from the blank were mostly more negative than the measured ones.", "threshold_shift_of_all_cells_V": {"mean": -0.734, "standard_error": 0.084, "cells": 125, "mean_from_the_stack_with_no_layer": -0.454}, "r2SCAN": {"vacuum_step_hafnia_less_silica_eV": -1.934, "slab_gap_eV": 3.249, "highest_filled_state_shares": {"O": 0.55, "Si": 0.02, "Hf": 0.01, "Lu": 0.01, "Tl": 0.41}, "lowest_empty_state_shares": {"O": 0.39, "Si": 0.0, "Hf": 0.59, "Lu": 0.0, "Tl": 0.02}, "threshold_shift_V": 0.918, "largest_force_left_eV_per_angstrom": 0.215, "dopants": {"Lu": {"effective_coordination_number": 5.33, "oxygen_bond_angstrom": 2.209, "share_of_its_oxygens_on_Si": 0.18, "share_of_its_oxygens_on_Hf": 0.71}, "Tl": {"effective_coordination_number": 3.82, "oxygen_bond_angstrom": 2.677, "share_of_its_oxygens_on_Si": 0.43, "share_of_its_oxygens_on_Hf": 0.5}}, "Si_O_Si_bridges": 46, "oxygens_on_one_Si": 4, "O_O_bonds": 0}, "structure_from_the_learned_potentials": {"cell_angstrom": [10.5, 10.5, 29.0], "elements": "O Si O O O Si Si Si Si O O Si O O O O Si O O O O O O Si O Si O O O O O Si O O O O Si O O Si O O Si O Si Si O O O Si Si Si Si O Si Si O Si O O O Si Si O O O O O O O O O O Hf O O O Hf Hf Hf O O O Hf O O O O Hf Hf Hf Hf O Hf Hf O O O O O Hf Hf O O O Hf Hf Hf O O O O O O O Hf O O O O O O O Hf O O Hf Hf Hf O O Hf O O O O Hf O O O O O O Hf Lu O O Tl Tl O Tl O O Lu O Tl O Lu Lu O", "tags": "1001110111111100000110001101011101111010101110000101000111010000011100012222111221212111111121221122212122212222111211122112121221112211221122121111111111111111", "positions_angstrom": [[5.19, 0.242, 11.344], [4.524, 10.298, 5.793], [1.972, 4.996, 6.339], [3.196, 10.274, 9.85], [2.058, 3.482, 10.701], [4.644, 1.762, 11.463], [3.104, 3.962, 6.91], [9.921, 6.432, 12.13], [5.754, 9.279, 10.92], [1.074, 8.844, 9.831], [8.332, 6.586, 12.605], [1.974, 7.93, 13.168], [1.212, 0.9, 10.868], [7.434, 2.91, 10.284], [4.598, 0.019, 7.431], [3.506, 0.895, 5.13], [0.924, 6.164, 6.805], [7.426, 4.479, 6.186], [9.435, 8.549, 8.503], [10.342, 4.955, 12.495], [7.271, 9.29, 11.415], [1.912, 10.171, 6.735], [0.801, 6.593, 8.374], [9.848, 1.529, 6.138], [0.409, 7.345, 13.099], [7.227, 5.497, 12.131], [3.828, 8.836, 5.569], [8.152, 1.272, 12.14], [4.62, 3.964, 6.242], [3.264, 1.732, 12.279], [3.979, 5.398, 10.739], [0.066, 7.701, 9.318], [3.237, 8.404, 8.088], [5.786, 2.472, 12.351], [5.719, 5.863, 12.67], [3.112, 6.782, 12.804], [1.846, 9.922, 10.723], [7.57, 10.186, 7.387], [7.73, 4.015, 12.658], [2.565, 8.672, 6.613], [9.765, 9.685, 12.029], [9.697, 3.078, 6.544], [7.324, 2.626, 11.881], [4.937, 7.981, 11.473], [4.414, 6.485, 11.868], [2.15, 1.126, 6.013], [9.974, 0.565, 7.451], [9.91, 5.659, 6.421], [6.497, 2.114, 6.774], [3.422, 4.052, 9.96], [7.138, 0.727, 6.203], [8.536, 10.361, 11.328], [8.919, 4.444, 6.892], [8.658, 4.427, 8.511], [4.135, 9.626, 8.716], [7.336, 4.273, 9.425], [5.548, 9.152, 9.329], [1.777, 2.18, 11.718], [6.092, 4.233, 8.389], [2.198, 9.198, 12.158], [2.488, 2.455, 6.909], [8.942, 10.105, 8.269], [6.124, 3.7, 6.845], [1.508, 7.546, 6.131], [8.492, 1.073, 5.358], [7.152, 5.474, 10.5], [8.699, 0.226, 9.744], [10.006, 6.875, 10.583], [3.309, 4.565, 8.375], [6.03, 0.002, 5.257], [0.724, 1.404, 5.281], [4.424, 2.739, 10.147], [3.668, 2.904, 22.052], [5.418, 4.021, 22.333], [0.172, 5.431, 21.851], [5.412, 5.392, 23.802], [6.938, 7.053, 18.588], [7.057, 0.408, 19.729], [7.302, 5.367, 19.609], [7.171, 1.438, 23.443], [7.169, 0.181, 21.861], [1.694, 5.088, 15.031], [1.917, 0.142, 23.815], [5.212, 3.116, 17.689], [7.166, 8.155, 22.044], [5.415, 9.605, 20.119], [1.946, 9.508, 20.23], [7.216, 9.682, 17.988], [2.121, 8.207, 18.579], [3.777, 0.477, 19.628], [0.148, 5.436, 19.794], [1.846, 2.886, 18.631], [3.657, 5.432, 21.851], [7.529, 0.71, 16.477], [8.922, 4.02, 22.336], [8.915, 5.394, 23.803], [7.386, 9.899, 15.086], [5.403, 4.628, 20.028], [8.924, 0.142, 23.813], [5.419, 0.142, 23.816], [5.416, 9.272, 22.343], [3.521, 5.52, 19.775], [3.665, 0.18, 21.859], [3.51, 9.66, 18.073], [0.171, 2.905, 22.054], [3.662, 6.683, 23.437], [1.919, 4.022, 22.34], [0.293, 0.21, 19.674], [0.17, 0.182, 21.855], [0.165, 8.156, 22.047], [5.422, 2.585, 23.862], [1.911, 7.835, 23.866], [8.94, 4.223, 20.214], [3.975, 7.173, 18.884], [5.835, 1.625, 16.571], [3.67, 1.435, 23.443], [3.286, 4.453, 18.097], [1.721, 6.707, 19.912], [9.174, 6.73, 19.59], [1.921, 2.584, 23.87], [5.416, 7.832, 23.865], [1.744, 6.924, 17.135], [9.542, 4.625, 15.924], [7.164, 6.685, 23.432], [0.203, 1.719, 18.247], [7.161, 5.431, 21.847], [8.752, 8.247, 18.338], [8.917, 9.273, 22.339], [0.171, 1.434, 23.443], [8.081, 1.569, 18.457], [8.917, 2.027, 15.906], [9.146, 3.258, 17.438], [7.173, 2.906, 22.049], [8.912, 7.835, 23.864], [4.828, 7.41, 16.13], [1.906, 4.161, 20.264], [1.914, 9.273, 22.34], [3.664, 8.156, 22.053], [5.468, 1.664, 19.579], [4.999, 4.318, 16.2], [1.915, 5.393, 23.813], [8.92, 2.585, 23.87], [8.905, 9.786, 20.135], [0.165, 6.687, 23.436], [0.353, 6.706, 15.608], [1.986, 1.472, 20.053], [0.328, 4.282, 18.175], [7.012, 5.836, 15.561], [9.87, 10.09, 14.279], [0.235, 9.177, 18.34], [2.547, 0.177, 15.415], [7.275, 4.109, 18.008], [9.203, 7.607, 16.617], [3.418, 5.761, 16.162], [3.477, 1.901, 17.994], [5.322, 9.147, 14.31], [1.994, 8.262, 14.734], [5.37, 8.371, 17.885], [0.172, 3.879, 14.199], [0.905, 2.34, 13.031]]}, "structure_after_r2SCAN": {"cell_angstrom": [10.5, 10.5, 29.0], "elements": "O Si O O O Si Si Si Si O O Si O O O O Si O O O O O O Si O Si O O O O O Si O O O O Si O O Si O O Si O Si Si O O O Si Si Si Si O Si Si O Si O O O Si Si O O O O O O O O O O Hf O O O Hf Hf Hf O O O Hf O O O O Hf Hf Hf Hf O Hf Hf O O O O O Hf Hf O O O Hf Hf Hf O O O O O O O Hf O O O O O O O Hf O O Hf Hf Hf O O Hf O O O O Hf O O O O O O Hf Lu O O Tl Tl O Tl O O Lu O Tl O Lu Lu O", "tags": "1001110111111100000110001101011101111010101110000101000111010000011100012222111221212111111121221122212122212222111211122112121221112211221122121111111111111111", "positions_angstrom": [[5.254, 0.289, 11.264], [4.524, 10.298, 5.793], [1.972, 4.996, 6.339], [3.204, 10.377, 9.791], [2.171, 3.579, 10.737], [4.726, 1.807, 11.413], [3.104, 3.962, 6.91], [10.072, 6.546, 12.196], [5.808, 9.305, 10.902], [1.065, 8.993, 9.752], [8.453, 6.628, 12.578], [2.147, 7.968, 13.025], [1.26, 1.02, 10.966], [7.429, 2.93, 10.258], [4.598, 0.019, 7.431], [3.506, 0.895, 5.13], [0.924, 6.164, 6.805], [7.426, 4.479, 6.186], [9.435, 8.549, 8.503], [10.578, 5.103, 12.572], [7.318, 9.333, 11.43], [1.912, 10.171, 6.735], [0.801, 6.593, 8.374], [9.848, 1.529, 6.138], [0.562, 7.508, 13.158], [7.343, 5.536, 12.109], [3.828, 8.836, 5.569], [8.212, 1.317, 12.1], [4.62, 3.964, 6.242], [3.363, 1.771, 12.266], [4.175, 5.42, 10.649], [0.114, 7.758, 9.31], [3.237, 8.404, 8.088], [5.858, 2.498, 12.342], [5.836, 5.904, 12.637], [3.148, 6.734, 12.609], [1.86, 10.038, 10.672], [7.57, 10.186, 7.387], [7.836, 4.053, 12.609], [2.565, 8.672, 6.613], [9.822, 9.749, 12.058], [9.697, 3.078, 6.544], [7.397, 2.677, 11.854], [5.013, 8.032, 11.514], [4.546, 6.497, 11.806], [2.15, 1.126, 6.013], [9.974, 0.565, 7.451], [9.91, 5.659, 6.421], [6.497, 2.114, 6.774], [3.516, 4.095, 9.938], [7.138, 0.727, 6.203], [8.594, 10.393, 11.327], [8.919, 4.444, 6.892], [8.658, 4.427, 8.511], [4.135, 9.626, 8.716], [7.34, 4.299, 9.413], [5.543, 9.126, 9.326], [1.878, 2.318, 11.772], [6.092, 4.233, 8.389], [2.299, 9.257, 12.047], [2.488, 2.455, 6.909], [8.942, 10.105, 8.269], [6.124, 3.7, 6.845], [1.508, 7.546, 6.131], [8.492, 1.073, 5.358], [7.233, 5.518, 10.478], [8.727, 0.234, 9.741], [10.166, 6.985, 10.647], [3.309, 4.565, 8.375], [6.03, 0.002, 5.257], [0.724, 1.404, 5.281], [4.49, 2.763, 10.108], [4.285, 4.442, 21.808], [6.035, 5.558, 22.089], [0.788, 6.968, 21.607], [6.028, 6.929, 23.558], [7.547, 8.484, 18.371], [7.64, 1.836, 19.503], [7.887, 6.822, 19.401], [7.788, 2.975, 23.198], [7.786, 1.719, 21.616], [2.16, 5.517, 15.45], [2.534, 1.679, 23.57], [5.855, 4.512, 17.33], [7.782, 9.692, 21.799], [6.028, 11.096, 19.893], [2.564, 11.04, 19.982], [7.842, 11.082, 17.767], [2.734, 9.656, 18.365], [4.369, 1.975, 19.321], [0.769, 6.989, 19.563], [2.479, 4.432, 18.243], [4.273, 6.969, 21.607], [8.204, 2.036, 16.243], [9.539, 5.557, 22.092], [9.532, 6.932, 23.559], [8.06, 11.079, 14.963], [6.013, 6.145, 19.894], [9.54, 1.68, 23.568], [6.036, 1.68, 23.572], [6.033, 10.81, 22.099], [4.141, 7.013, 19.546], [4.282, 1.718, 21.615], [4.126, 11.105, 17.828], [0.788, 4.442, 21.81], [4.279, 8.22, 23.192], [2.536, 5.56, 22.095], [0.918, 1.713, 19.433], [0.787, 1.72, 21.611], [0.781, 9.694, 21.802], [6.039, 4.122, 23.618], [2.528, 9.373, 23.622], [9.57, 5.697, 19.95], [4.613, 8.737, 18.858], [6.567, 3.033, 16.231], [4.286, 2.973, 23.198], [4.025, 5.923, 17.873], [2.333, 8.238, 19.782], [9.755, 8.258, 19.516], [2.538, 4.122, 23.626], [6.033, 9.37, 23.62], [2.371, 8.201, 17.096], [9.85, 5.715, 15.689], [7.78, 8.223, 23.188], [0.764, 3.296, 18.083], [7.778, 6.968, 21.603], [9.379, 9.654, 18.154], [9.533, 10.81, 22.095], [0.787, 2.971, 23.199], [8.668, 2.962, 18.194], [9.75, 3.194, 15.773], [9.688, 4.6, 17.359], [7.789, 4.443, 21.805], [9.529, 9.372, 23.619], [5.289, 8.741, 16.014], [2.484, 5.66, 19.956], [2.531, 10.81, 22.096], [4.281, 9.693, 21.808], [6.094, 3.121, 19.257], [5.643, 5.708, 15.849], [2.532, 6.93, 23.569], [9.536, 4.123, 23.625], [9.53, 11.288, 19.919], [0.781, 8.224, 23.192], [0.83, 7.28, 15.84], [2.617, 3.008, 19.696], [0.813, 5.905, 17.861], [7.6, 7.313, 15.307], [10.285, 10.662, 14.121], [0.838, 10.66, 18.11], [2.854, 0.51, 14.834], [7.804, 5.509, 17.842], [9.906, 8.715, 16.591], [3.949, 7.031, 15.883], [4.095, 3.373, 17.678], [5.945, 10.516, 14.195], [2.512, 8.322, 14.541], [5.956, 9.781, 17.67], [0.633, 4.305, 14.387], [1.127, 2.609, 13.138]]}, "run_times": ["melt and quench of 2 cells with the learned potential PET-MAD, 64 runs (160 atoms): 1,968 to 5,215 s each on 4 vCPUs (AMD EPYC, Intel Xeon).", "r²SCAN relaxation, 125 runs (160 atoms): 128 to 1,288 s each on 16 vCPUs (AMD EPYC, Intel Xeon).", "HSE06 single point, 4 runs (160 atoms): 514 to 918 s each on 16 vCPUs (AMD EPYC, Intel Xeon)."]}